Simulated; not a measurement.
{"formula": "Sr6TaO8", "space_group": "Fm-3m", "property": "surface energy and work function", "of": {"face": "(1 0 0)", "terminations": ["O, with Sr4O2 at 0.54 Å beneath it as cut", "Sr2TaO4, with O at 2.01 Å beneath it as cut"]}, "method": {"name": "r²SCAN on a slab", "program": "dft", "known_error": "In our r²SCAN tests on four faces of Fe and Ni, work functions were 0.25 to 1.0 eV too low, and Fe's mean surface energy matched measurement; other magnets' are untested."}, "notes": ["The slab was started in the crystal's magnetic order, and no other was tried at the face.", "The surface stress is rough: in our test on one face of a metal, it went from 0.8 to 1.9 N/m with the mesh and the thickness.", "The cut breaks 11.6 Sr–O (2.55 to 2.60 Å) and 1.9 Ta–O (2.01 Å) bonds per nm², for the two new faces together.", "The slab's two sides differ, so its energy and stress are their means, and any pair of numbers is in the order of the terminations.", "The slab is bare and stoichiometric. A learned potential (PET-OMat) chose its cut and starting positions, from which r²SCAN relaxed it, with its middle held. A reconstruction may have been missed, and no other thickness was tried.", "The values leave out spin–orbit coupling.", "The remaining notes are on the crystal's structure and ground state.", "Without a U, r²SCAN can turn an insulating oxide or halide with moments into a metal.", "r²SCAN can give a metal moments that are too large, or that the real one lacks, and can choose the wrong order."], "caution": "Some of these results are doubtful; see the notes after them.", "values": {"mean_surface_energy_J_per_m2": 0.55, "work_function_eV": [2.76, 2.4], "mean_tensile_surface_stress_averaged_over_directions_N_per_m": 2.3, "outer_atoms_move_out_from_slab_middle_A": [{"O": -0.48}, {"Sr": 0.22, "Ta": -0.3, "O": -0.13}]}, "structure": {"cell": {"a": 10.187}, "sites": [["Sr", "24d", 0, 0.25, 0.25], ["Ta", "4a", 0, 0, 0], ["O", "8c", 0.25, 0.25, 0.25], ["O", "24e", 0.1972, 0, 0]], "relaxed_in": "r²SCAN", "starting_structure": "a calculated one from the Alexandria database", "slab": {"atoms": 45, "thickness_A": 15.3, "surface_cell": {"a": 7.2, "b": 7.2, "gamma": 90.0}}}, "ground_state": {"method": "r²SCAN", "program": "dft", "energy_above_hull_meV_per_atom": 63, "magnetic_order": "ferromagnetic", "kind_of_order_is_decided_in_this_method": false}, "notes_on_the_results": {"notes": ["Those differ slightly, which adds to the error of any difference between the runs, and can by itself fail a check.", "The final run leaves forces of up to 0.23 eV/Å, so the slab isn't fully relaxed.", "The remaining notes are on the crystal's structure and ground state.", "The magnetic order is undecided, since a rougher run with opposed spins, which are slight within the atomic spheres, ended near or below parallel spins and wasn't followed up.", "The ground state's Fermi level lies about 1.1 eV above a gap of about 3.3 eV, with 1 electron between them for every 15 atoms."]}, "run_times": {"this_property": ["The learned potential PET-OMat, first guess at the structure, which DFT may not use (15 atoms): 8 s on 4 vCPUs (Intel Xeon).", "The learned potential PET-OMat, screening and relaxations of candidate slabs, 4 runs: from 63 s (at most 96 atoms, 1 face) to 4.3 min (at most 96 atoms, 8 faces) on 16 vCPUs (AMD EPYC), summing to 9.1 min.", "r²SCAN relaxation in a fixed cell (45 atoms, 25 k-points, spin-polarised, cell with vacuum, 7 steps): 23 min on 16 vCPUs (Intel Xeon).", "r²SCAN single point (45 atoms, 64 k-points, spin-polarised, cell with vacuum): 24 min on 16 vCPUs (Intel Xeon).", "r²SCAN single point, 7 runs (spin-polarised): from 92 s (30 atoms, 416 k-points) to 13 min (90 atoms, 32 k-points, cell with vacuum) on 16 vCPUs, summing to 26 min.", "r²SCAN relaxation in a fixed cell, 3 runs (spin-polarised, cell with vacuum): from 3.8 min (60 atoms, 15 k-points, 6 steps) to 21 min (90 atoms, 15 k-points, 8 steps) on 16 vCPUs, summing to 29 min.", "r²SCAN single point with band energies (60 atoms, 40 k-points, bands at 14 k-points, spin-polarised, cell with vacuum): 7.2 min on 16 vCPUs (Intel Xeon).", "Together these used 32 vCPU-hours.", "These runs were for 4 cuts of its faces together."]}}